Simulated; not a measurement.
{"formula": "Zn2SiO5", "space_group": "Imm2", "property": "Seebeck coefficient against doping and temperature", "of": {"carriers": "electrons"}, "method": {"name": "Boltzmann equation at a constant relaxation time, on HSE06's bands with spin–orbit coupling, as our own script fitted them to its levels and r²SCAN's", "program": "The DFT code and BoltzTraP2 26.3.1", "known_error": "In our only tests with gaps over 1 eV in r²SCAN, on three oxides and TiCoSb, whose gaps reach 2.2 eV, it fell short of all 14 measured coefficients, typically by a third."}, "notes": ["BoltzTraP2 interpolated the bands from 102 k-points that symmetry leaves distinct, and misses further points near the edges by about 1 meV.", "Each mass is that of one parabolic band with as many electrons and the same conductivity or Seebeck coefficient.", "The values without an axis are for grains of all orientations side by side.", "While one sign of carrier conducts, the coefficient depends on how the relaxation time changes with energy, and not on its length. The second set of values has scattering in proportion to the density of states, which in doped crystals missed measurements by more, nearly always falling short, and sometimes had the wrong sign.", "The highest power factor is sought among the dopings of 10¹⁷ to 10²¹ per cm³ that give the coefficient the carriers' own sign, and leave the Fermi level within 0.5 eV of the gap.", "Doping only moves the Fermi level in the static crystal's bands, which is crude at 10²¹ per cm³. Phonon drag and polarons are left out, and whether the crystal can be so doped or so heated isn't calculated.", "The remaining notes are on the crystal's structure and ground state.", "The gap in r²SCAN is typically 20 to 30% too narrow, by our tests."], "caution": "Some of these results are doubtful; see the notes after them.", "structure": {"cell": {"a": 7.686, "b": 11.125, "c": 5.078}, "sites": [["Zn", "8e", 0.2222, 0.1541, 0], ["Si", "4d", 0, 0.1376, 0.488], ["O", "2a", 0, 0, 0.3782], ["O", "2b", 0, 0.5, 0.629], ["O", "4c", 0.3471, 0, 0.9613], ["O", "4d", 0, 0.1431, 0.8072], ["O", "8e", 0.1733, 0.1996, 0.3665]], "relaxed_in": "r²SCAN", "starting_structure": "a calculated one from the Alexandria database"}, "values": {"net_doping_per_cm3": [1e+18, 1e+19, 1e+20, 1e+21], "seebeck_coefficient_microvolt_per_K": {"300 K": [-410, -218, -71, null], "600 K": [-500, -304, -128, null], "900 K": [-553, -356, -171, null]}, "seebeck_coefficient_with_scattering_by_density_of_states_microvolt_per_K": {"300 K": [-360, -175, -46, null], "600 K": [-450, -256, -90, null], "900 K": [-502, -306, -126, null]}, "seebeck_coefficient_by_axis_microvolt_per_K": {"a": {"300 K": [-410, -218, -72, null], "600 K": [-500, -305, -129, null], "900 K": [-554, -358, -173, null]}, "b": {"300 K": [-410, -219, -71, null], "600 K": [-499, -304, -128, null], "900 K": [-552, -356, -170, null]}, "c": {"300 K": [-409, -218, -71, null], "600 K": [-499, -303, -128, null], "900 K": [-552, -355, -170, null]}}, "conductivity_over_relaxation_time_1e18_per_ohm_m_s": {"300 K": [0.053, 0.53, 5.1, null], "600 K": [0.052, 0.51, 5.0, null], "900 K": [0.05, 0.5, 4.8, null]}, "conductivity_over_relaxation_time_by_axis_1e18_per_ohm_m_s": {"a": {"300 K": [0.052, 0.52, 5.0, null], "600 K": [0.051, 0.51, 4.9, null], "900 K": [0.05, 0.49, 4.8, null]}, "b": {"300 K": [0.056, 0.55, 5.3, null], "600 K": [0.054, 0.54, 5.2, null], "900 K": [0.052, 0.52, 5.1, null]}, "c": {"300 K": [0.052, 0.51, 4.9, null], "600 K": [0.05, 0.5, 4.8, null], "900 K": [0.048, 0.48, 4.6, null]}}, "fermi_level_above_the_conduction_band_bottom_eV": {"300 K": [-0.06, 0.01, 0.14, null], "600 K": [-0.17, -0.05, 0.13, null], "900 K": [-0.31, -0.12, 0.1, null]}, "conductivity_mass_in_electron_masses": {"300 K": [0.53, 0.53, 0.55, null], "600 K": [0.55, 0.55, 0.57, null], "900 K": [0.56, 0.57, 0.58, null]}, "seebeck_mass_in_electron_masses": {"300 K": [0.52, 0.52, 0.53, null], "600 K": [0.52, 0.53, 0.53, null], "900 K": [0.53, 0.53, 0.53, null]}, "highest_power_factor_over_relaxation_time_1e10_W_per_m_K2_s": {"300 K": 3.0, "600 K": 8.2, "900 K": 15}, "doping_at_that_power_factor_per_cm3": {"300 K": 3e+19, "600 K": 9e+19, "900 K": 2e+20}, "seebeck_coefficient_at_that_power_factor_microvolt_per_K": {"300 K": -130, "600 K": -136, "900 K": -137}, "gap_of_these_bands_eV": 4.39}, "ground_state": {"method": "r²SCAN", "program": "dft", "energy_above_hull_meV_per_atom": 115, "magnetic_order": "none"}, "notes_on_the_results": {"notes": ["The bands are r²SCAN's, corrected by a fit to HSE06's own levels at 42 k-points. Near the edges the fit misses a point that is left out of it by about 1 meV, on average.", "The bands have a gap of 4.39 eV, against a gap of 2.93 eV in r²SCAN with spin–orbit coupling.", "Within 0.3 eV of their bottom, the conduction bands have minima at Γ (one valley).", "A null Seebeck coefficient at one doping is where the Fermi level would lie over 0.5 eV beyond the gap, which wasn't calculated."]}, "run_times": {"this_property": ["r²SCAN+SOC single point with band energies, 5 runs (16 atoms, 45 k-points): from 13 s (bands at 14 k-points) to 27 s (bands at 73 k-points) on 16 vCPUs (AMD EPYC), summing to 87 s.", "Gaussian-process model of a hybrid's correction to the bands, 3 runs: 1 s each on 4 vCPUs (AMD EPYC), summing to 3 s.", "HSE06+SOC single point with band energies, 2 runs (16 atoms, 32 k-points, light settings): 3.2 min (bands at 12 k-points) and 3.5 min (bands at 18 k-points) on 16 vCPUs (AMD EPYC).", "BoltzTraP2, band interpolation and Boltzmann transport (16 atoms, 10 bands, 102 irreducible k-points): 5 s on 4 vCPUs (AMD EPYC).", "BoltzTraP2, band interpolation and search for valleys (16 atoms, 10 bands, 102 irreducible k-points): 2 s on 4 vCPUs (AMD EPYC).", "Together these used 2.2 vCPU-hours."]}}